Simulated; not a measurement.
{"formula": "ErOs2Si2", "space_group": "I4/mmm", "property": "plasma frequency and Fermi velocity", "method": {"name": "r²SCAN", "program": "Our DFT code and BoltzTraP2 26.3.1", "known_error": "In our tests on 28 metals, its plasma frequencies missed the measured ones by 13% in the median and were mostly too high, most of all in the magnets Fe and FeSn, at 1.7 and 2.6 times the measured."}, "notes": ["BoltzTraP2 interpolated the bands from 264 irreducible k-points. The sums over the Fermi surface are at 300 K, without spin–orbit coupling. The plasma frequency is Drude's, unscreened. All electrons are taken to have one mean free path λ, which isn't calculated. Correlations that make electrons heavier are left out.", "The remaining notes are on the crystal's structure and ground state.", "Er is calculated as trivalent, with its 4f electrons held in the core, so their moment and levels are left out. Its PAW file is pslibrary's, regenerated with an added f projector that was set by agreement with VASP.", "The ground state's values with spin–orbit coupling are our DFT code's without it, plus the changes that VASP finds in r²SCAN, since our DFT code can't add it with our PAW files that hold 4f electrons in the core."], "values": {"plasma_frequency_eV": 4.81, "rms_fermi_velocity_1e5_m_per_s": 5.36, "resistivity_times_mean_free_path_1e-16_ohm_m2": 11.9, "lowest_plasma_frequency_eV": 4.45, "highest_plasma_frequency_eV": 5.47, "resistivity_times_mean_free_path_along_best_axis_1e-16_ohm_m2": 9.33, "resistivity_times_mean_free_path_along_worst_axis_1e-16_ohm_m2": 13.7}, "structure": {"cell": {"a": 4.151, "c": 9.541}, "sites": [["Er", "2a", 0, 0, 0], ["Os", "4d", 0, 0.5, 0.25], ["Si", "4e", 0, 0, 0.3718]], "relaxed_in": "r²SCAN", "starting_structure": "a measured one from the Crystallography Open Database"}, "ground_state": {"method": "r²SCAN", "program": "our DFT code", "energy_above_hull_meV_per_atom": 0, "magnetic_order_without_4f_moments": "none"}, "notes_on_the_results": {"notes": ["The plasma frequency is 4.45 eV in the ab plane and 5.47 along c, with a root mean square of 4.81. On their own k-mesh, these sums have 0.51 states per eV and atom at the Fermi level.", "The resistivity times λ is 13.7 × 10⁻¹⁶ Ω m² in the ab plane and 9.33 along c, with a harmonic mean of 11.9."]}, "run_times": {"this_property": ["Our DFT code, r²SCAN single point with band energies, 3 runs (5 atoms, 512 k-points): from 8 s (bands at 89 k-points) to 14 s (bands at 264 k-points) on 4 vCPUs (AMD EPYC), summing to 34 s.", "BoltzTraP2, band interpolation and Boltzmann transport, 2 runs (5 atoms, 5 bands): 8 s (89 irreducible k-points) and 9 s (264 irreducible k-points) on 4 vCPUs (AMD EPYC).", "Together these used 3.4 vCPU-minutes."]}}